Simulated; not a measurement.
{"fragment": "SiH2N(CH3)2", "formula": "SiC2H8N", "face": "Mo(321)", "about": "Part of a network of reactions for the thermal atomic layer deposition of Mo on itself. The slab was cut from the crystal at rev-vdW-DF2's lattice (a = 3.149 Å), and is 8.2 Å thick, with its lowest 45% of atoms held. It has narrow (110) terraces, between close-packed steps. In rev-vdW-DF2's tests of this slab with Cl, CO and an adatom, a finer k-mesh than the energies' moved an energy of adsorption by up to 0.02 eV (0.9%), a wider cell (where the site was the same) by 0.010 eV (0.5%), and more held layers by 0.007 eV (0.4%), where the percentages are of those energies' mean size.", "method": "Plane-wave PAW DFT. rev-vdW-DF2 made the structures and vibrations, from starts that learned potentials proposed, and r²SCAN+rVV10, optB88-vdW and RPBE are single points on those structures. optB88-vdW is close kin to rev-vdW-DF2, so their agreement shows little, and RPBE has no dispersion, so it binds large fragments too weakly. A star marks what is adsorbed. Each fragment is alone in its cell on a clean face, where a film that grows is crowded and rough. Energies are electronic, with no zero-point energy unless they say so. The slab is Mo66, with its lowest 30 atoms held, in a cell of 1.11 nm² by 25 Å, with a dipole correction. Its k-mesh is 2×2 shifted for structures and 3×3 for energies, which are extrapolated from a Gaussian smearing of 0.2 eV. Each energy had a search for lower electronic states. rev-vdW-DF2's also tested for a magnet, and the other methods have spin only where it found one. Free molecules and solids were relaxed in rev-vdW-DF2 too, in cells and meshes of their own, and each method has one cutoff for them and the slab. Atoms count as bonded within 1.22 times the sum of their covalent radii plus 0.1 Å, and hollows of different stacking aren't told apart. Wavenumbers are with the slab held still, so by the reduced mass the stretch of a bond to one of its atoms is too low, by up to about half where that atom is much the lighter.", "search": "The learned potential PET-MAD relaxed 112 starts, which were made by docking it at random sites. It then tried 64 changes to the lowest. Another learned potential relaxed 144 more starts. DFT relaxed 5 of the proposed structures.", "known_errors": ["Against 9 binding energies of H, O and small molecules on Ru, Rh and Ir, derived from measurements, the mean absolute error was 0.33 eV (29% of the mean size) in rev-vdW-DF2, 0.49 (43%) in r²SCAN+rVV10, 0.33 (29%) in optB88-vdW and 0.29 (25%) in RPBE. In rev-vdW-DF2, all of them were too strong. RPBE's error is mostly that of NH₃ and two alkanes, which it binds too weakly or not at all. In rev-vdW-DF2, 7 differences between them of over 0.2 eV (0.61 on average) were 25% off, and 100% had the right sign. So rev-vdW-DF2 missed our pass mark (0.2 eV and 25%, with differences under 50% off and 85% right in sign). Trends between faces are barely tested. No measured case had a halogen, a precursor or a large ligand, or was on Mo or a compound.", "A random 75 early fragments were searched again, about three times as hard and from another seed. In rev-vdW-DF2 that found a state over 0.1 eV lower (3% of a mean formation energy) in 6 of them, by at most 0.8 eV. The larger ones among them had had about 50 to 65 starts on PET-MAD, where later ones have 112."], "first_starts_that_became_something_else_on_PET-MAD": {"SiHN(CH3)2* + H*": 25, "SiN(CH3)2* + 2 H*": 14}, "formation_energy_eV": {"reaction": "2 CH4(g) + NH3(g) + SiH4(g) → SiH2N(CH3)2* + 3.5 H2(g)", "rev-vdW-DF2": -1.35, "r²SCAN+rVV10": -1.44, "optB88-vdW": -1.21, "RPBE": 0.27, "range": "1.71 eV, 160% of their mean size (0.23 eV without RPBE)", "signs": "differ, but only by RPBE's"}, "in_rev-vdW-DF2": {"bonded": "N to 1 Mo; Si to 5 Mo; H to 1 Mo (×2)", "bonds_to_the_slab_Å": {"N5–Mo(s)": [2.45], "Si10–Mo(s)": [2.47, 2.57, 2.66, 2.84, 2.98], "H11–Mo(s)": [1.98], "H12–Mo(s)": [1.89]}, "own_bonds_Å": {"C1–N5": 1.48, "N5–C6": 1.47, "N5–Si10": 1.85, "Si10–H11": 1.65, "Si10–H12": 1.68}, "bader_charge_e": -0.6, "bader_charges_e": {"C1": 0.3, "N5": -1.36, "C6": 0.3, "Si10": 1.29}, "work_function_eV": {"clean": 4.45, "with_it": 3.93}, "d_band_centre_of_the_bonded_atoms_when_clean_eV": -0.19, "largest_move_of_a_slab_atom_Å": 0.17, "wavenumbers_cm-1": "85 96 122 164 206 217 237 295 341 366 394 457 547 676 895 975 1015 1072 1106 1126 1174 1200 1362 1369 1374 1396 1408 1426 1434 1446 2854 2895 2921 2957 2963 3010", "poses_and_their_eV_above_it_on_the_structures_mesh": [["N to 1 Mo; Si to 5 Mo; H to 1 Mo (×2)", 0.0], ["N to 1 Mo; Si to 5 Mo; H to 1 Mo (×2)", 0.02], ["N to 1 Mo; Si to 6 Mo; H to 1 Mo (×2)", 0.02], ["N to 1 Mo; Si to 3 Mo; H to 1 Mo", 0.12], ["N to 1 Mo; Si to 5 Mo; H to 1 Mo (×2)", 0.17]], "structure_Å": "C1 0.00 0.00 3.15; H2 0.75 0.21 3.93; H3 0.04 -1.07 2.89; H4 -1.00 0.22 3.55; N5 0.24 0.83 1.95; C6 0.13 2.25 2.33; H7 -0.87 2.47 2.72; H8 0.88 2.51 3.10; H9 0.29 2.90 1.45; Si10 1.58 0.36 0.77; H11 3.08 0.85 1.24; H12 1.70 -1.16 1.48; Mo(s) -1.17 0.02 0.12; Mo(s) 2.82 -1.16 -1.47; Mo(s) 0.76 0.72 -1.54; Mo(s) 3.68 1.23 -0.60; Mo(s) 0.86 -1.99 0.01"}, "run_times": ["a search for a fragment's poses with the learned potential PET-MAD (78 atoms): 458 s on 16 vCPUs (Intel Xeon).", "relaxations with a learned potential, and not DFT (78 atoms): 23 s on one shared H100.", "rev-vdW-DF2 relaxation of a slab, 6 runs (66 to 78 atoms): 29 to 246 s each on 16 vCPUs (AMD EPYC, Intel Xeon).", "rev-vdW-DF2 single point on a slab, with a search for lower electronic states, 3 runs (66 to 78 atoms): 16 to 617 s each on 16 vCPUs (AMD EPYC, Intel Xeon).", "r²SCAN+rVV10 single point on a slab, with a search for lower electronic states, 2 runs (66 to 78 atoms): 117 to 173 s each on 16 vCPUs (AMD EPYC).", "optB88-vdW single point on a slab, with a search for lower electronic states, 2 runs (66 to 78 atoms): 36 to 57 s each on 16 vCPUs (AMD EPYC).", "RPBE single point on a slab, with a search for lower electronic states, 2 runs (66 to 78 atoms): 34 to 50 s each on 16 vCPUs (AMD EPYC).", "rev-vdW-DF2 force constants of an adsorbate by finite differences in the DFT code, 2 runs (78 atoms): 594 to 2,137 s each on 16 vCPUs (AMD EPYC, Intel Xeon)."]}